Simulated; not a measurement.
{"formula": "Eu2(CN2)Br2", "space_group": "C2/m", "property": "magnetic ground state among collinear orders", "method": {"name": "r²SCAN", "program": "dft", "known_error": "On compounds whose moments are Eu's in our tests, it told rightly whether a magnet has a net moment or is an antiferromagnet in 40 of 65, gave a net moment to 25 of the 51 antiferromagnets, and gave moments to all 6 that have no magnetic order. Its competing phases and elements may have used any of our builds. Put on one zero, their energies agreed within 0.13 meV per atom in nine of ten, but about one magnetic run in fifty ended in another state."}, "notes": ["The moments are spins alone, and a site's is that within a sphere whose radius is about 0.4 of its atom's shortest bond.", "r²SCAN can make the volume of a compound of divalent Eu 5% too small.", "r²SCAN puts europium's filled 4f states too high, so the real gap may be much wider than r²SCAN's."], "caution": "Some of these results are doubtful; see the notes after them.", "values": {"magnetic_order": "ferromagnetic", "kind_of_order_is_decided_in_this_method": true, "net_moment_μB_per_formula_unit": 14.0, "magnetisation_T": 1.04, "site_moments_μB": {"Eu": 6.79}, "list_of_orders": [{"order": "parallel spins", "energy_meV_per_magnetic_atom": 0}, {"order": "spins opposed in none of the Eu–Eu pairs at 3.94 Å, all at 5.09 Å and none at 5.11 Å", "energy_meV_per_magnetic_atom": 1.2}, {"order": "spins opposed in 1/4 of the Eu–Eu pairs at 3.94 Å, 1/4 at 5.09 Å and none at 5.11 Å", "energy_meV_per_magnetic_atom": 3.7}, {"order": "spins opposed in none of the Eu–Eu pairs at 3.94 Å, none at 5.09 Å and all at 5.11 Å", "energy_meV_per_magnetic_atom": 3.8}, {"order": "spins opposed in all of the Eu–Eu pairs at 3.94 Å, none at 5.09 Å and all at 5.11 Å", "energy_meV_per_magnetic_atom": 4.9}]}, "structure": {"cell": {"a": 9.911, "b": 4.274, "c": 7.445, "beta": 97.5}, "sites": [["Eu", "4i", 0.319, 0, 0.215], ["C", "2a", 0, 0, 0], ["N", "4i", 0.1146, 0, 0.9528], ["Br", "4i", 0.3718, 0, 0.6508]], "relaxed_in": "r²SCAN", "starting_structure": "a calculated one, made by putting other elements into a structure from the Materials Project or the Crystallography Open Database and relaxing it with the learned potential PET-OMat"}, "ground_state": {"method": "r²SCAN", "program": "dft", "energy_above_hull_meV_per_atom": 0}, "notes_on_the_results": {"notes": ["By their coarse meshes of k-points, the list's energies can be several meV off.", "This is the lowest state found from 13 collinear starts. The list's distances and energies, per Eu, are from rougher runs with fewer k-points, on the structure relaxed from parallel spins. With the full k-points, and relaxed only where that promised a gain, the best other state lies 1.2 meV per Eu higher. The list leaves out further states, from +4.3 up."]}}